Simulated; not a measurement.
{"pair": "Br–Kr", "atomic_numbers": [35, 36], "series": ["Short-range repulsion between Br and another atom", "Short-range repulsion between Kr and another atom"], "about": "The energy of two neutral atoms as they're pushed together, over that of the separate atoms in the same method. It sets how an ion scatters and slows in plasma etching, sputtering and implantation. Each value is that of the lowest electronic state found with the nuclei at rest. A real collision can be too fast to stay in that state, and can eject electrons, and in a solid the neighbours change the last few eV.", "method": "All-electron calculations in PySCF, spin-unrestricted, with scalar relativity (spin-free X2C), Gaussian nuclei, density fitting and no spin–orbit coupling. The basis is Dyall's uncontracted all-electron triple-zeta one, to which we added even-tempered diffuse functions, and d and f functions in its gaps. It has no counterpoise correction. Of the functionals, r²SCAN is the main one, and only ωB97M-V has a term for dispersion.", "search": "At each distance r²SCAN searched the spins and the numbers of filled σ, π, δ and φ orbitals, in the like double-zeta basis, with real orbitals and the symmetry C2v. It moved one electron at a time, tried the neighbouring distances' configurations and orbitals, and tried opposite spins on the two atoms. The other methods ranked up to twelve of its configurations within 2 eV of its lowest, in that basis. Its own lowest few and each of theirs were then run in the triple-zeta basis, where each method gives its lowest. They all start from r²SCAN's orbitals, so they can miss a state that it puts higher or lacks, as where Hartree–Fock would part the two spins further, or slide into another of the same symmetry. No solution's stability was tested, so one may be a saddle point, and too high. For each free atom, up to eight within 2 eV were run in every method. A d-block atom was also run from every high-spin filling of its s and d orbitals, and of their hybrids. Under about 100 eV, Hartree–Fock then made a like search of its own for the pair, and gives the lower of its two results. MP2 and CCSD(T) weren't run on that search's states.", "correlated_methods": "CCSD(T) is unrestricted MP2 in the triple-zeta basis, plus the difference between CCSD(T) and MP2 in the double-zeta one, without its highest empty orbitals. For the pair it's the lowest over the configurations that are lowest in r²SCAN, ωB97M-V or MP2. A run with an amplitude over 0.6 has broken down, and isn't counted, for the pair or for an atom. CCSD(T) also needs the same Hartree–Fock determinant in both bases. So under 100 eV it isn't given where a jump in the difference between their MP2 correlation energies suggests otherwise, as at about 0.2% of points. MP2 and CCSD(T) correlate the outer 35 of the 71 electrons, and are given only at distances where a gap still lies between those and the rest. In MP2 tests of four heavy pairs that freeze shallow shells, that raised the repulsion by up to 4% at 20 to 110 eV, and by up to 16% at a few eV.", "formulas": "ZBL, Kr–C and Molière aren't calculations of this pair. They're the general screened Coulomb formulas that simulators of sputtering and implantation use, with the last two on Firsov's screening length, as in SDTrimSP's manual (Mutzke et al., report IPP 2019-02).", "numerical_checks": "A sample of 89 pairs was searched again, about twice as widely. Atoms with open d shells are the hardest to search, and there is one such atom in 39 of those pairs, and two in 14. Of the sample's 1845 distances, the second search was over 0.05 eV lower at 5 (at worst by 0.08 eV, for Mg–La at 2.2 Å, or 4% of its energy of 2.11 eV), and the first at 4 (at worst by 0.12 eV, for Br–Zr at 2 Å, or 7.1% of its energy of -1.67 eV). At 24 test geometries of 12 pairs, a much finer grid, exact integrals on the same density, and dropping fewer nearly dependent functions each moved r²SCAN's repulsion by at most 0.004 eV, and at most 0.7%.", "lab_check": "This sort of pair hasn't been checked against measurements, which we have only for pairs of noble gases. Pairs of noble gases missed our check against 26 curves of 14 pairs, which were fitted to the scattering of fast beams between 1954 and 1974, and mostly come from one review (Leonas, Sov. Phys. Usp. 15, 266 (1973)). At the middles of those curves, from 0.4 to 78 eV, r²SCAN's closest approach is off by a mean 5.4% (the mark was 5%, the signed mean is +3.7% and the worst 13%), CCSD(T)'s by 5.4% and the ZBL formula's by 9.7%. In its changes between pairs, of a mean 0.61 Å, r²SCAN is off by 21% (the mark was a third), with the right sign in 219 of the 222 over 0.1 Å.", "free_atoms_in_r²SCAN": {"Br": {"spin": 1, "highest_filled_level_eV": -7.75}, "Kr": {"spin": 0, "highest_filled_level_eV": -9.65}}, "energies_eV": [{"distance_Å": 0.3, "r²SCAN": 8097.2, "LDA": 8077.2, "PBE0": 8092.0, "ωB97M-V": 8097.5, "Hartree–Fock": 8104.8, "ZBL": 8180.0, "Kr–C": 8010.4, "Molière": 8373.9}, {"distance_Å": 0.35, "r²SCAN": 5472.2, "LDA": 5455.3, "PBE0": 5469.7, "ωB97M-V": 5474.1, "Hartree–Fock": 5485.5, "ZBL": 5512.3, "Kr–C": 5412.7, "Molière": 5900.9}, {"distance_Å": 0.4, "r²SCAN": 3807.0, "LDA": 3792.6, "PBE0": 3804.4, "ωB97M-V": 3808.8, "Hartree–Fock": 3817.1, "ZBL": 3842.7, "Kr–C": 3773.9, "Molière": 4291.6}, {"distance_Å": 0.45, "r²SCAN": 2719.8, "LDA": 2707.7, "PBE0": 2717.4, "ωB97M-V": 2721.1, "Hartree–Fock": 2727.6, "ZBL": 2752.6, "Kr–C": 2698.4, "Molière": 3192.6}, {"distance_Å": 0.5, "r²SCAN": 2013.9, "LDA": 2003.7, "PBE0": 2012.0, "ωB97M-V": 2015.2, "Hartree–Fock": 2021.1, "ZBL": 2016.1, "Kr–C": 1970.2, "Molière": 2415.1}, {"distance_Å": 0.6, "r²SCAN": 1122.6, "LDA": 1115.5, "PBE0": 1121.6, "ωB97M-V": 1124.0, "Hartree–Fock": 1127.8, "MP2": 1123.2, "CCSD(T)": 1124.1, "ZBL": 1139.2, "Kr–C": 1104.7, "Molière": 1431.6}, {"distance_Å": 0.7, "r²SCAN": 636.9, "LDA": 631.7, "PBE0": 636.5, "ωB97M-V": 638.1, "Hartree–Fock": 641.1, "MP2": 636.4, "CCSD(T)": 637.3, "ZBL": 678.4, "Kr–C": 652.7, "Molière": 876.4}, {"distance_Å": 0.8, "r²SCAN": 389.6, "LDA": 385.5, "PBE0": 389.5, "ωB97M-V": 390.8, "Hartree–Fock": 393.7, "MP2": 389.3, "CCSD(T)": 390.2, "ZBL": 419.9, "Kr–C": 400.9, "Molière": 548.6}, {"distance_Å": 0.9, "r²SCAN": 252.8, "LDA": 249.3, "PBE0": 252.8, "ωB97M-V": 253.9, "Hartree–Fock": 256.9, "MP2": 252.6, "CCSD(T)": 253.5, "ZBL": 267.9, "Kr–C": 253.6, "Molière": 349.0}, {"distance_Å": 1.0, "r²SCAN": 169.7, "LDA": 166.6, "PBE0": 169.6, "ωB97M-V": 170.7, "Hartree–Fock": 173.6, "MP2": 169.4, "CCSD(T)": 170.4, "ZBL": 175.3, "Kr–C": 163.9, "Molière": 224.9}, {"distance_Å": 1.1, "r²SCAN": 115.3, "LDA": 112.3, "PBE0": 115.1, "ωB97M-V": 116.0, "Hartree–Fock": 118.6, "MP2": 114.7, "CCSD(T)": 115.6, "ZBL": 117.1, "Kr–C": 107.8, "Molière": 146.4}, {"distance_Å": 1.2, "r²SCAN": 78.48, "LDA": 75.87, "PBE0": 78.31, "ωB97M-V": 79.09, "Hartree–Fock": 81.39, "MP2": 78.01, "CCSD(T)": 78.8, "ZBL": 79.75, "Kr–C": 71.79, "Molière": 96.08}, {"distance_Å": 1.3, "r²SCAN": 53.68, "LDA": 51.41, "PBE0": 53.5, "ωB97M-V": 54.19, "Hartree–Fock": 56.17, "MP2": 53.29, "CCSD(T)": 53.97, "ZBL": 55.25, "Kr–C": 48.3, "Molière": 63.5}, {"distance_Å": 1.4, "r²SCAN": 37.11, "LDA": 35.14, "PBE0": 36.93, "ωB97M-V": 37.53, "Hartree–Fock": 39.24, "MP2": 36.8, "CCSD(T)": 37.38, "ZBL": 38.88, "Kr–C": 32.76, "Molière": 42.22}, {"distance_Å": 1.5, "r²SCAN": 26.14, "LDA": 24.41, "PBE0": 25.96, "ωB97M-V": 26.49, "Hartree–Fock": 27.96, "MP2": 25.89, "CCSD(T)": 26.37, "ZBL": 27.76, "Kr–C": 22.37, "Molière": 28.21}, {"distance_Å": 1.6, "r²SCAN": 18.7, "LDA": 17.27, "PBE0": 18.63, "ωB97M-V": 19.14, "Hartree–Fock": 20.5, "MP2": 18.73, "CCSD(T)": 19.11, "ZBL": 20.08, "Kr–C": 15.36, "Molière": 18.94}, {"distance_Å": 1.8, "r²SCAN": 9.349, "LDA": 8.235, "PBE0": 9.301, "ωB97M-V": 9.715, "Hartree–Fock": 11.11, "MP2": 9.477, "CCSD(T)": 9.822, "ZBL": 10.88, "Kr–C": 7.333, "Molière": 8.63}, {"distance_Å": 2.0, "r²SCAN": 4.547, "LDA": 3.662, "PBE0": 4.515, "ωB97M-V": 4.801, "Hartree–Fock": 5.923, "MP2": 4.686, "CCSD(T)": 4.924, "ZBL": 6.133, "Kr–C": 3.55, "Molière": 3.982}, {"distance_Å": 2.2, "r²SCAN": 2.091, "LDA": 1.393, "PBE0": 2.091, "ωB97M-V": 2.288, "Hartree–Fock": 3.175, "MP2": 2.249, "CCSD(T)": 2.407, "ZBL": 3.567, "Kr–C": 1.737, "Molière": 1.856}, {"distance_Å": 2.4, "r²SCAN": 0.882, "LDA": 0.333, "PBE0": 0.906, "ωB97M-V": 1.037, "Hartree–Fock": 1.716, "MP2": 1.046, "CCSD(T)": 1.142, "ZBL": 2.126, "Kr–C": 0.857, "Molière": 0.872}, {"distance_Å": 2.6, "r²SCAN": 0.318, "LDA": -0.108, "PBE0": 0.358, "ωB97M-V": 0.435, "Hartree–Fock": 0.933, "MP2": 0.467, "CCSD(T)": 0.525, "ZBL": 1.291, "Kr–C": 0.426, "Molière": 0.413}, {"distance_Å": 2.8, "r²SCAN": 0.073, "LDA": -0.248, "PBE0": 0.12, "ωB97M-V": 0.155, "Hartree–Fock": 0.508, "MP2": 0.193, "CCSD(T)": 0.228, "ZBL": 0.795, "Kr–C": 0.213, "Molière": 0.196}, {"distance_Å": 3.0, "r²SCAN": -0.022, "LDA": -0.256, "PBE0": 0.025, "ωB97M-V": 0.031, "Hartree–Fock": 0.274, "MP2": 0.064, "CCSD(T)": 0.087, "ZBL": 0.495, "Kr–C": 0.107, "Molière": 0.094}], "closest_approach": {"about": "The turning point of a head-on collision with that energy in the centre-of-mass frame, by interpolating each method's energies.", "values": [{"energy_eV": 1, "distance_Å": {"r²SCAN": 2.372, "LDA": 2.257, "PBE0": 2.377, "ωB97M-V": 2.409, "Hartree–Fock": 2.577, "MP2": 2.411, "CCSD(T)": 2.435, "ZBL": 2.705, "Kr–C": 2.356, "Molière": 2.364}, "formulas'_errors_in_%_of_r²SCAN's_distance": {"ZBL": 14.0, "Kr–C": -0.7, "Molière": -0.4}, "of_the_methods_but_Hartree–Fock": {"spread_in_%_of_r²SCAN's_distance": 7.5, "against_ZBL": "all stop the atoms closer together"}}, {"energy_eV": 3, "distance_Å": {"r²SCAN": 2.109, "LDA": 2.045, "PBE0": 2.108, "ωB97M-V": 2.128, "Hartree–Fock": 2.218, "MP2": 2.122, "CCSD(T)": 2.139, "ZBL": 2.266, "Kr–C": 2.047, "Molière": 2.074}, "formulas'_errors_in_%_of_r²SCAN's_distance": {"ZBL": 7.4, "Kr–C": -3.0, "Molière": -1.7}, "of_the_methods_but_Hartree–Fock": {"spread_in_%_of_r²SCAN's_distance": 4.5, "against_ZBL": "all stop the atoms closer together"}}, {"energy_eV": 10, "distance_Å": {"r²SCAN": 1.781, "LDA": 1.749, "PBE0": 1.779, "ωB97M-V": 1.792, "Hartree–Fock": 1.834, "MP2": 1.784, "CCSD(T)": 1.795, "ZBL": 1.829, "Kr–C": 1.716, "Molière": 1.762}, "formulas'_errors_in_%_of_r²SCAN's_distance": {"ZBL": 2.7, "Kr–C": -3.7, "Molière": -1.0}, "of_the_methods_but_Hartree–Fock": {"spread_in_%_of_r²SCAN's_distance": 2.6, "against_ZBL": "all stop the atoms closer together"}}, {"energy_eV": 30, "distance_Å": {"r²SCAN": 1.46, "LDA": 1.443, "PBE0": 1.458, "ωB97M-V": 1.464, "Hartree–Fock": 1.479, "MP2": 1.457, "CCSD(T)": 1.462, "ZBL": 1.477, "Kr–C": 1.423, "Molière": 1.485}, "formulas'_errors_in_%_of_r²SCAN's_distance": {"ZBL": 1.1, "Kr–C": -2.5, "Molière": 1.7}, "of_the_methods_but_Hartree–Fock": {"spread_in_%_of_r²SCAN's_distance": 1.4, "against_ZBL": "all stop the atoms closer together"}}, {"energy_eV": 100, "distance_Å": {"r²SCAN": 1.137, "LDA": 1.13, "PBE0": 1.136, "ωB97M-V": 1.139, "Hartree–Fock": 1.145, "MP2": 1.136, "CCSD(T)": 1.138, "ZBL": 1.141, "Kr–C": 1.118, "Molière": 1.19}, "formulas'_errors_in_%_of_r²SCAN's_distance": {"ZBL": 0.3, "Kr–C": -1.6, "Molière": 4.7}, "of_the_methods_but_Hartree–Fock": {"spread_in_%_of_r²SCAN's_distance": 0.8, "against_ZBL": "all stop the atoms closer together"}}, {"energy_eV": 300, "distance_Å": {"r²SCAN": 0.859, "LDA": 0.856, "PBE0": 0.859, "ωB97M-V": 0.86, "Hartree–Fock": 0.862, "MP2": 0.859, "CCSD(T)": 0.86, "ZBL": 0.874, "Kr–C": 0.863, "Molière": 0.934}, "formulas'_errors_in_%_of_r²SCAN's_distance": {"ZBL": 1.8, "Kr–C": 0.4, "Molière": 8.7}, "of_the_methods_but_Hartree–Fock": {"spread_in_%_of_r²SCAN's_distance": 0.4, "against_ZBL": "all stop the atoms closer together"}}, {"energy_eV": 1000, "distance_Å": {"r²SCAN": 0.62, "LDA": 0.619, "PBE0": 0.62, "ωB97M-V": 0.62, "Hartree–Fock": 0.621, "MP2": 0.619, "CCSD(T)": 0.619, "ZBL": 0.624, "Kr–C": 0.618, "Molière": 0.673}, "formulas'_errors_in_%_of_r²SCAN's_distance": {"ZBL": 0.7, "Kr–C": -0.3, "Molière": 8.5}, "of_the_methods_but_Hartree–Fock": {"spread_in_%_of_r²SCAN's_distance": 0.2, "against_ZBL": "all stop the atoms closer together"}}, {"energy_eV": 3000, "distance_Å": {"r²SCAN": 0.4349, "LDA": 0.4342, "PBE0": 0.4348, "ωB97M-V": 0.4349, "Hartree–Fock": 0.4353, "ZBL": 0.4368, "Kr–C": 0.4338, "Molière": 0.4609}, "formulas'_errors_in_%_of_r²SCAN's_distance": {"ZBL": 0.4, "Kr–C": -0.2, "Molière": 6.0}, "of_the_methods_but_Hartree–Fock": {"spread_in_%_of_r²SCAN's_distance": 0.2, "against_ZBL": "all stop the atoms closer together"}}]}, "momentum_transfer_cross_section": {"about": "The classical scattering integral of 1 − cos θ over the impact area, at that energy in the centre-of-mass frame, by our own quadrature. A calculated curve counts only where it's positive, so the pair's attraction is left out. The nuclear stopping is the energy that the moving atom loses to one at rest, integrated over the impact area, and so is that area times half its loss in a head-on collision. It's for the elements' mean masses, and leaves out electronic stopping.", "values": [{"energy_eV": 100, "area_Å²": {"r²SCAN": 4.75, "LDA": 4.68, "PBE0": 4.75, "ωB97M-V": 4.77, "Hartree–Fock": 4.82, "MP2": 4.73, "CCSD(T)": 4.76, "ZBL": 4.78, "Kr–C": 4.56, "Molière": 5.09}, "formulas'_errors_in_%_of_r²SCAN's_area": {"ZBL": 0.5, "Kr–C": -4.0, "Molière": 7.2}, "nuclear_stopping": {"Br on Kr": {"energy_in_the_laboratory_eV": 195, "eV_Å²": {"r²SCAN": 464.0, "ZBL": 466.0}}, "Kr on Br": {"energy_in_the_laboratory_eV": 205, "eV_Å²": {"r²SCAN": 487.0, "ZBL": 489.0}}}}, {"energy_eV": 300, "area_Å²": {"r²SCAN": 2.83, "LDA": 2.81, "PBE0": 2.83, "ωB97M-V": 2.84, "Hartree–Fock": 2.86, "MP2": 2.83, "CCSD(T)": 2.84, "ZBL": 2.88, "Kr–C": 2.8, "Molière": 3.24}, "formulas'_errors_in_%_of_r²SCAN's_area": {"ZBL": 1.6, "Kr–C": -1.1, "Molière": 14.5}, "nuclear_stopping": {"Br on Kr": {"energy_in_the_laboratory_eV": 586, "eV_Å²": {"r²SCAN": 830.0, "ZBL": 843.0}}, "Kr on Br": {"energy_in_the_laboratory_eV": 615, "eV_Å²": {"r²SCAN": 870.0, "ZBL": 884.0}}}}, {"energy_eV": 1000, "area_Å²": {"r²SCAN": 1.48, "LDA": 1.47, "PBE0": 1.48, "ωB97M-V": 1.48, "Hartree–Fock": 1.48, "MP2": 1.48, "CCSD(T)": 1.48, "ZBL": 1.53, "Kr–C": 1.5, "Molière": 1.77}, "formulas'_errors_in_%_of_r²SCAN's_area": {"ZBL": 3.2, "Kr–C": 1.1, "Molière": 20.0}, "nuclear_stopping": {"Br on Kr": {"energy_in_the_laboratory_eV": 1954, "eV_Å²": {"r²SCAN": 1440.0, "ZBL": 1490.0}}, "Kr on Br": {"energy_in_the_laboratory_eV": 2049, "eV_Å²": {"r²SCAN": 1510.0, "ZBL": 1560.0}}}}, {"energy_eV": 3000, "area_Å²": {"r²SCAN": 0.776, "LDA": 0.773, "PBE0": 0.775, "ωB97M-V": 0.776, "Hartree–Fock": 0.777, "ZBL": 0.781, "Kr–C": 0.769, "Molière": 0.894}, "formulas'_errors_in_%_of_r²SCAN's_area": {"ZBL": 0.7, "Kr–C": -0.8, "Molière": 15.3}, "nuclear_stopping": {"Br on Kr": {"energy_in_the_laboratory_eV": 5861, "eV_Å²": {"r²SCAN": 2270.0, "ZBL": 2290.0}}, "Kr on Br": {"energy_in_the_laboratory_eV": 6146, "eV_Å²": {"r²SCAN": 2380.0, "ZBL": 2400.0}}}}]}, "electronic_states": {"about": "In r²SCAN. The screening is the energy as a share of the bare nuclei's repulsion. The spin is the excess of electrons with one spin over those with the other, or 2S. Where S² is well over S(S + 1), the determinant mixes several spin states, and its spin needn't be the true ground state's. Other methods' spins are given where their lowest configuration's differs. A dipole is positive if the second atom's end is. The next configuration's energy is over the lowest's, and is given only where one that was run lies within 1 eV. It has to differ in its numbers of σ, π, δ or φ electrons, or of doubly filled orbitals.", "values": [{"distance_Å": 0.3, "screening": 0.134, "electrons": "28 σ, 31 π, 12 δ", "spin": 1, "S²": 0.75, "highest_filled_level_eV": -4.06, "dipole_D": 0.2, "starts_tried": 9}, {"distance_Å": 0.35, "screening": 0.106, "electrons": "28 σ, 31 π, 12 δ", "spin": 1, "S²": 0.75, "highest_filled_level_eV": -3.92, "dipole_D": -0.36, "starts_tried": 11}, {"distance_Å": 0.4, "screening": 0.0839, "electrons": "28 σ, 31 π, 12 δ", "spin": 3, "S²": 3.76, "highest_filled_level_eV": -2.98, "dipole_D": 0.06, "starts_tried": 16}, {"distance_Å": 0.45, "screening": 0.0675, "electrons": "28 σ, 31 π, 12 δ", "spin": 1, "S²": 0.75, "highest_filled_level_eV": -3.4, "dipole_D": 0.41, "starts_tried": 15}, {"distance_Å": 0.5, "screening": 0.0555, "electrons": "28 σ, 31 π, 12 δ", "spin": 1, "S²": 0.75, "highest_filled_level_eV": -4.2, "dipole_D": 0.34, "next_configuration_eV": 0.93, "starts_tried": 14}, {"distance_Å": 0.6, "screening": 0.0371, "electrons": "30 σ, 31 π, 10 δ", "spin": 3, "S²": 3.76, "highest_filled_level_eV": -3.44, "dipole_D": 0.54, "next_configuration_eV": 0.45, "starts_tried": 21}, {"distance_Å": 0.7, "screening": 0.0246, "electrons": "30 σ, 32 π, 9 δ", "spin": 1, "S²": 0.75, "highest_filled_level_eV": -3.43, "dipole_D": 0.67, "next_configuration_eV": 0.93, "starts_tried": 16}, {"distance_Å": 0.8, "screening": 0.0172, "electrons": "30 σ, 32 π, 9 δ", "spin": 1, "S²": 0.75, "highest_filled_level_eV": -2.75, "dipole_D": 0.72, "starts_tried": 14}, {"distance_Å": 0.9, "screening": 0.0125, "electrons": "30 σ, 32 π, 9 δ", "spin": 1, "S²": 0.75, "highest_filled_level_eV": -2.13, "dipole_D": 0.77, "starts_tried": 10}, {"distance_Å": 1.0, "screening": 0.00935, "electrons": "30 σ, 32 π, 9 δ", "spin": 1, "S²": 0.75, "highest_filled_level_eV": -1.57, "dipole_D": 0.81, "next_configuration_eV": 0.32, "starts_tried": 8}, {"distance_Å": 1.1, "screening": 0.00699, "electrons": "31 σ, 32 π, 8 δ", "spin": 1, "S²": 0.75, "highest_filled_level_eV": -2.32, "dipole_D": -0.05, "next_configuration_eV": 0.31, "starts_tried": 8}, {"distance_Å": 1.2, "screening": 0.00519, "electrons": "31 σ, 32 π, 8 δ", "spin": 1, "S²": 0.75, "highest_filled_level_eV": -2.25, "dipole_D": 0.06, "next_configuration_eV": 0.85, "starts_tried": 8}, {"distance_Å": 1.3, "screening": 0.00385, "electrons": "31 σ, 32 π, 8 δ", "spin": 1, "S²": 0.75, "highest_filled_level_eV": -2.19, "dipole_D": 0.15, "starts_tried": 8}, {"distance_Å": 1.4, "screening": 0.00286, "electrons": "31 σ, 32 π, 8 δ", "spin": 1, "S²": 0.75, "highest_filled_level_eV": -2.14, "dipole_D": 0.15, "starts_tried": 8}, {"distance_Å": 1.5, "screening": 0.00216, "electrons": "31 σ, 32 π, 8 δ", "spin": 1, "S²": 0.75, "highest_filled_level_eV": -2.1, "dipole_D": -0.09, "starts_tried": 8}, {"distance_Å": 1.6, "screening": 0.00165, "electrons": "31 σ, 32 π, 8 δ", "spin": 1, "S²": 0.75, "highest_filled_level_eV": -1.89, "dipole_D": -1.01, "starts_tried": 8}, {"distance_Å": 1.8, "screening": 0.000927, "electrons": "31 σ, 32 π, 8 δ", "spin": 1, "S²": 0.75, "highest_filled_level_eV": -2.72, "dipole_D": 1.36, "starts_tried": 5}, {"distance_Å": 2.0, "screening": 0.000501, "electrons": "31 σ, 32 π, 8 δ", "spin": 1, "S²": 0.75, "highest_filled_level_eV": -4.1, "dipole_D": 2.01, "starts_tried": 5}, {"distance_Å": 2.2, "screening": 0.000254, "electrons": "31 σ, 32 π, 8 δ", "spin": 1, "S²": 0.75, "highest_filled_level_eV": -5.44, "dipole_D": 2.12, "starts_tried": 6}, {"distance_Å": 2.4, "screening": 0.000117, "electrons": "31 σ, 32 π, 8 δ", "spin": 1, "S²": 0.75, "highest_filled_level_eV": -6.52, "dipole_D": 2.0, "starts_tried": 6}, {"distance_Å": 2.6, "screening": 4.55e-05, "electrons": "31 σ, 32 π, 8 δ", "spin": 1, "S²": 0.75, "highest_filled_level_eV": -7.19, "dipole_D": 1.74, "starts_tried": 6}, {"distance_Å": 2.8, "screening": 1.12e-05, "electrons": "31 σ, 32 π, 8 δ", "spin": 1, "S²": 0.75, "highest_filled_level_eV": -7.31, "dipole_D": 1.43, "next_configuration_eV": 0.71, "starts_tried": 6}, {"distance_Å": 3.0, "screening": -3.66e-06, "electrons": "31 σ, 32 π, 8 δ", "spin": 1, "S²": 0.75, "highest_filled_level_eV": -7.43, "dipole_D": 1.1, "next_configuration_eV": 0.42, "starts_tried": 6}]}, "convergence_with_the_basis": [{"distance_Å": 0.45, "r²SCAN_eV": {"double_zeta": 2744.2, "triple_zeta": 2719.8, "quadruple_zeta": 2717.9}, "triple_over_quadruple_in_%": 0.1}, {"distance_Å": 0.9, "r²SCAN_eV": {"double_zeta": 254.3, "triple_zeta": 252.8, "quadruple_zeta": 252.1}, "triple_over_quadruple_in_%": 0.3}, {"distance_Å": 1.5, "r²SCAN_eV": {"double_zeta": 26.39, "triple_zeta": 26.14, "quadruple_zeta": 26.04}, "triple_over_quadruple_in_%": 0.4}, {"distance_Å": 2.2, "r²SCAN_eV": {"double_zeta": 2.111, "triple_zeta": 2.091, "quadruple_zeta": 2.072}, "triple_over_quadruple_in_%": 0.9}], "against_VASP": {"about": "How close VASP's PAW files can come. These are other runs than those above: r²SCAN without spin and with Fermi smearing of 0.3 eV, for the pair and its atoms, so that both codes treat spin and occupations alike. The values are free energies. VASP had its PBE-made files, a cubic box of 11 Å and the stated cutoff. Its error is against PySCF with all electrons, and includes those of its frozen cores, its overlapping spheres, its cutoff and its box, and that of PySCF's basis. The box's reached 3.5% in tests with Cs, at 3 eV. VASP's error is given as a percentage only where the all-electron repulsion is over 3 eV. A null is a run that didn't converge or finish, as VASP's may not where its spheres overlap far.", "values": [{"distance_Å": 1.0, "all_electrons_eV": 169.7, "VASP_eV": {"Br and Kr at 400 eV": 172.3, "Br_GW and Kr_GW at 900 eV": 181.8}, "error_in_%": {"Br and Kr at 400 eV": 1.5, "Br_GW and Kr_GW at 900 eV": 7.1}}, {"distance_Å": 1.1, "all_electrons_eV": 115.3, "VASP_eV": {"Br and Kr at 400 eV": 117.8, "Br_GW and Kr_GW at 900 eV": 124.7}, "error_in_%": {"Br and Kr at 400 eV": 2.1, "Br_GW and Kr_GW at 900 eV": 8.2}}, {"distance_Å": 1.2, "all_electrons_eV": 78.62, "VASP_eV": {"Br and Kr at 400 eV": 79.92, "Br_GW and Kr_GW at 900 eV": 84.02}, "error_in_%": {"Br and Kr at 400 eV": 1.7, "Br_GW and Kr_GW at 900 eV": 6.9}}, {"distance_Å": 1.3, "all_electrons_eV": 53.85, "VASP_eV": {"Br and Kr at 400 eV": 54.42, "Br_GW and Kr_GW at 900 eV": 56.25}, "error_in_%": {"Br and Kr at 400 eV": 1.1, "Br_GW and Kr_GW at 900 eV": 4.5}}, {"distance_Å": 1.4, "all_electrons_eV": 37.28, "VASP_eV": {"Br and Kr at 400 eV": 37.54, "Br_GW and Kr_GW at 900 eV": 38.02}, "error_in_%": {"Br and Kr at 400 eV": 0.7, "Br_GW and Kr_GW at 900 eV": 2.0}}, {"distance_Å": 1.5, "all_electrons_eV": 26.27, "VASP_eV": {"Br and Kr at 400 eV": 26.43, "Br_GW and Kr_GW at 900 eV": 26.33}, "error_in_%": {"Br and Kr at 400 eV": 0.6, "Br_GW and Kr_GW at 900 eV": 0.2}}, {"distance_Å": 1.6, "all_electrons_eV": 18.82, "VASP_eV": {"Br and Kr at 400 eV": 18.97, "Br_GW and Kr_GW at 900 eV": 18.73}, "error_in_%": {"Br and Kr at 400 eV": 0.8, "Br_GW and Kr_GW at 900 eV": -0.4}}, {"distance_Å": 1.8, "all_electrons_eV": 9.601, "VASP_eV": {"Br and Kr at 400 eV": 9.747, "Br_GW and Kr_GW at 900 eV": 9.582}, "error_in_%": {"Br and Kr at 400 eV": 1.5, "Br_GW and Kr_GW at 900 eV": -0.2}}, {"distance_Å": 2.0, "all_electrons_eV": 4.814, "VASP_eV": {"Br and Kr at 400 eV": 4.871, "Br_GW and Kr_GW at 900 eV": 4.788}, "error_in_%": {"Br and Kr at 400 eV": 1.2, "Br_GW and Kr_GW at 900 eV": -0.5}}, {"distance_Å": 2.2, "all_electrons_eV": 2.381, "VASP_eV": {"Br and Kr at 400 eV": 2.404, "Br_GW and Kr_GW at 900 eV": 2.361}}]}, "run_times": ["a free atom's levels in PySCF, in r²SCAN and then Hartree–Fock, to choose its frozen core, 2 runs (1 atoms): 3 to 5 s each on 16 vCPUs (AMD EPYC, Intel Xeon).", "all-electron runs of a free atom in PySCF: a search of its configurations in r²SCAN, and then LDA, PBE0, ωB97M-V, Hartree–Fock, MP2 and CCSD(T), 2 runs (1 atoms): 10 to 13 s each on 16 vCPUs (AMD EPYC).", "all-electron runs of the pair at each distance in PySCF: a search of its configurations in r²SCAN, and then LDA, PBE0, ωB97M-V, Hartree–Fock, MP2 and CCSD(T) (2 atoms): 2,390 s on 32 vCPUs (AMD EPYC).", "a search of the pair's configurations, in all-electron Hartree–Fock in PySCF (2 atoms): 535 s on 16 vCPUs (AMD EPYC).", "a wider search of the pair's configurations, in all-electron r²SCAN in PySCF (2 atoms): 385 s on 32 vCPUs (AMD EPYC).", "all-electron r²SCAN single points without spin in PySCF, of the pair and its atoms (2 atoms): 129 s on 16 vCPUs (AMD EPYC)."]}